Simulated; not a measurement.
{"series": "Hf0.5Zr0.5O2, in a cell of 32 formula units, as a (011) film", "what_changes": "the strain", "about": "These values are gathered from the members' own records, and the series may have further members that aren't given here. A pair of members is compared in the methods that have both. The methods disagree on it if two put it in opposite orders, each by more than any stated margin, and it's otherwise too close to tell if one is within that margin. Signs are counted likewise. A percentage is null where the mean size is within the margin. Agreement between methods doesn't show that they're right.", "quantities": [{"quantity": "the monoclinic (P2₁/c) phase's energy over that of the polar phase in the film's named orientation, in meV per formula unit"}, {"quantity": "the tetragonal (P4₂/nmc) phase's energy over that of the polar phase in the film's named orientation, in meV per formula unit"}, {"quantity": "the best-oriented polar phase's energy over that of the polar phase in the film's named orientation, in meV per formula unit"}, {"quantity": "the polar phase's gap, in eV", "methods_and_checks": ["DFT, from structures that the learned potential PET-MAD proposed. Each semilocal functional has its own relaxations, and any other method is a single point on those of r²SCAN+rVV10. A film is a bulk cell, strained from its own composition's stress-free polar phase. The gap counts a defect's level. The nearest checks against measurements follow. The HSE06 gap, against a film of Hf0.5Zr0.5O2: 6% too high on 1 value (mark 10%). This met our marks."], "agreement": {"margin": 0.03, "all methods": {"on_each_pair's_order": {"agree": 4, "disagree": 2, "too_close_to_tell": 15}}}}, {"quantity": "the barrier to uniform reversal by the tetragonal structure, in meV per formula unit"}, {"quantity": "the barrier to uniform reversal across the cation planes, in meV per formula unit"}, {"quantity": "the barrier on the lowest free path found, in meV per formula unit"}, {"quantity": "the polarisation that reverses by the tetragonal structure, in μC/cm²", "methods_and_checks": ["DFT, from structures that the learned potential PET-MAD proposed. Each semilocal functional has its own relaxations, and any other method is a single point on those of r²SCAN+rVV10. A film is a bulk cell, strained from its own composition's stress-free polar phase. The nearest checks against measurements follow, for r²SCAN+rVV10. The polarisation by the tetragonal route, against spontaneous ones inferred from Y-doped HfO2 films: 12% off on 3 values (mark 20%). This met our marks. That polarisation, against √3 times the remanent one of (111) HfO2 films with Ce, Y or Zr: 2.1 times as large on 5 values (mark 20%); the changes are 46% off; 2 of 2 go the right way. This missed our marks. A remanent value counts only the part of a film that is polar and switches."], "agreement": {"margin": 0.3, "all methods": {"on_each_pair's_order": {"agree": 21, "disagree": 0}}}}, {"quantity": "the polarisation that reverses across the cation planes, in μC/cm²", "methods_and_checks": ["DFT, from structures that the learned potential PET-MAD proposed. Each semilocal functional has its own relaxations, and any other method is a single point on those of r²SCAN+rVV10. A film is a bulk cell, strained from its own composition's stress-free polar phase. The nearest checks against measurements follow, for r²SCAN+rVV10. The polarisation by the tetragonal route, against spontaneous ones inferred from Y-doped HfO2 films: 12% off on 3 values (mark 20%). This met our marks. That polarisation, against √3 times the remanent one of (111) HfO2 films with Ce, Y or Zr: 2.1 times as large on 5 values (mark 20%); the changes are 46% off; 2 of 2 go the right way. This missed our marks. A remanent value counts only the part of a film that is polar and switches."], "agreement": {"margin": 0.3, "all methods": {"on_each_pair's_order": {"agree": 20, "disagree": 0, "too_close_to_tell": 1}}}}]}